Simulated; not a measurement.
{"material": "Cmcm YGe(010) on Fm-3m InTe(111)", "family": "joints between two conductors", "design": {"substrate": "InTe", "film": "YGe", "fit": 1}, "method": "One abrupt interface between two stoichiometric slabs in vacuum, at 0 K, with the film strained to the substrate. Indices are on the axes of each space group's standard setting. Each crystal was relaxed beforehand in r²SCAN+rVV10 in VASP. The learned potential PET-MAD ranked its faces and endings, and with D3 chose the arrangement, and but for magnetic metals and some other magnets set the film's thinning and inner displacements and each slab's far face, which DFT holds as they are. r²SCAN+rVV10 in our DFT code (PAW, 480 eV, dipole correction) relaxed up to 6 Å on each side of the interface, and the same atoms of each slab alone, for up to three pairs of endings. The values are those of the pair with the highest work of separation less the cost of its two cuts, which is the potential's less what the bare slabs gain in DFT.", "check_against_measurements": {"summary": "The works were compared with published values for 30 pairs. The 6 pairs of solid elements, whose values rest on estimated surface energies, were 0.27 J/m² off (root mean square), but the 24 of a metal on a carbide, nitride or boride, mostly measured as liquid drops and then raised by 28% (the median by which the solid metals' calculated surface energies exceed their liquids' measured surface tensions), were 1.3 J/m² too high on average, and their differences hardly beat predicting none (1.15 against 1.26 J/m²). The work functions of 41 faces, nearly all of elements, were 0.31 eV off, and 0.11 eV too low on average. Works between other compounds, and the distance, are unchecked. About a fifth of the library was added after this comparison: most of its magnets, ordered alloys and semimetals, every crystal of over 24 atoms, and those with Pr, Nd or a noble gas.", "properties": {"work of separation": {"bar": "missed, with an error in a change of 1.18 J/m², against a bar of 0.45 and 1.44 for predicting no change", "least_change_taken_as_resolved": "1.45 J/m²"}, "contact potential": {"bar": "missed, with an error in a change of 0.41 eV, against a bar of 0.30 and 0.82 for predicting no change", "least_change_taken_as_resolved": "0.45 eV"}}}, "warnings": ["Nothing tests whether the two crystals would react, or whether this interface could be grown. Other faces, endings or oxygen contents can give very different values."], "substrate": {"formula": "InTe", "space_group": "Fm-3m", "lattice_lengths_A": [6.197, 6.197, 6.197], "face": "(111)", "cells_in_the_ending": 1, "outer_planes_before_relaxing": "Te, In at 1.8 Å", "bare_work_function_eV": 5.04}, "film": {"formula": "YGe", "space_group": "Cmcm", "lattice_lengths_A": [4.276, 10.685, 3.942], "face": "(010)", "cells_in_the_ending": 1, "outer_planes_before_relaxing": "Y, Ge at 0.6 Å, Ge at 2.4 Å, Y at 3.0 Å", "note": "The lattice lengths are the unstrained crystal's, and the bare levels the strained film's.", "bare_work_function_eV": 2.59}, "fit": "2 cells of YGe(010) on 2 of InTe(111), with [100] along [10-1], in 33.3 Å² and 40 atoms; the film is strained by +2.5% and −3.7% in the plane and +0.3% along its normal", "values": {"work_of_separation_J_per_m2": 1.58, "shortest_distance_across_A": 3.15, "contact_potential_eV": -2.45}, "standard_errors": {}, "definitions": {"work_of_separation_J_per_m2": "The energy to part the interface into two relaxed slabs, with the film still strained.", "shortest_distance_across_A": "The shortest distance between an atom of the substrate and one of the film.", "contact_potential_eV": "The film's work function less the substrate's, on the bare faces that join."}, "search": ["the learned potential PET-MAD, with D3's dispersion, relaxed 32 placings of 4 pairs of endings, and has a work of separation of 1.65 J/m² for this one", "InTe ends, before relaxing and in one cell of its face, in Te, In at 1.8 Å", "YGe ends, before relaxing and in one cell of its face, in Y, Ge at 0.6 Å, Ge at 2.4 Å, Y at 3.0 Å"], "other_endings": ["in the same DFT with InTe ending in In, Te at 1.8 Å, which ranks 0.19 J/m² behind: contact potential −1.46 eV and work of separation 1.41 J/m² (its joined cell's furthest atom, of Te, moved 2.07 Å; less sure, for a rearranged joined cell)", "in the same DFT with InTe ending in In, Te at 1.8 Å and YGe ending in Ge, Y at 0.6 Å, Y at 3.0 Å, which ranks 0.45 J/m² behind: contact potential +0.26 eV and work of separation 1.11 J/m² (its joined cell's furthest atom, of Te, moved 0.85 Å)"], "bonding": "shortest distance across 3.15 Å (Y–Te, the film's atom first); contacts within 1.17 times their covalent radii and 0.7 Å of both atoms' shortest: Y–Te 12.0 per nm² at 3.15–3.20 Å", "structure": {"cell_A": [[4.382, 0.0, 0.0], [0.0, 7.59, 0.0], [0.0, 0.0, 43.2]], "symbols": "In Te In Te In Te In Te In Te In Te In Te In Te Y Ge Ge Y Y Ge Ge Y Y Ge Ge Y Y Ge Ge Y Y Ge Ge Y Y Ge Ge Y", "substrate_atoms": 16, "positions_from_the_learned_potential_A": [[0.01, 2.53, 7.19], [2.19, 1.26, 9.13], [0.0, 7.59, 10.93], [0.0, 2.53, 12.76], [2.19, 1.27, 14.55], [0.0, 0.03, 16.27], [4.31, 2.54, 18.15], [1.97, 1.43, 19.91], [2.2, 6.33, 7.19], [0.0, 5.06, 9.13], [2.19, 3.79, 10.93], [2.19, 6.33, 12.76], [0.0, 5.06, 14.55], [2.18, 3.83, 16.27], [2.25, 6.35, 18.16], [0.19, 5.22, 19.89], [1.04, 1.44, 36.01], [3.23, 3.34, 35.57], [3.23, 1.44, 33.74], [1.04, 3.34, 33.14], [3.23, 1.44, 30.77], [1.04, 3.34, 30.19], [1.04, 1.44, 28.38], [3.23, 3.34, 27.8], [1.05, 1.44, 25.39], [3.23, 3.34, 24.86], [3.26, 1.45, 23.12], [1.07, 3.34, 22.25], [1.04, 5.24, 36.01], [3.23, 7.13, 35.57], [3.23, 5.23, 33.74], [1.04, 7.13, 33.14], [3.23, 5.23, 30.77], [1.04, 7.13, 30.19], [1.04, 5.23, 28.38], [3.23, 7.13, 27.8], [1.03, 5.24, 25.39], [3.23, 7.14, 24.85], [3.22, 5.24, 23.12], [1.03, 7.13, 22.25]], "relaxed_positions_A": [[0.01, 2.53, 7.19], [2.19, 1.26, 9.13], [0.0, 7.59, 10.93], [0.0, 2.53, 12.76], [2.19, 1.27, 14.55], [0.02, 0.06, 16.31], [4.29, 2.56, 18.12], [1.95, 1.49, 19.89], [2.2, 6.33, 7.19], [0.0, 5.06, 9.13], [2.19, 3.79, 10.93], [2.19, 6.33, 12.76], [0.0, 5.06, 14.55], [2.16, 3.85, 16.32], [2.26, 6.36, 18.12], [0.2, 5.28, 19.88], [1.05, 1.45, 36.05], [3.24, 3.35, 35.6], [3.24, 1.45, 33.77], [1.05, 3.35, 33.17], [3.24, 1.45, 30.8], [1.05, 3.35, 30.22], [1.05, 1.45, 28.41], [3.24, 3.35, 27.83], [1.06, 1.45, 25.43], [3.24, 3.35, 24.89], [3.27, 1.45, 23.14], [1.06, 3.35, 22.28], [1.05, 5.25, 36.05], [3.24, 7.15, 35.6], [3.24, 5.25, 33.77], [1.05, 7.15, 33.17], [3.24, 5.25, 30.8], [1.05, 7.14, 30.22], [1.05, 5.25, 28.41], [3.24, 7.14, 27.83], [1.04, 5.25, 25.43], [3.24, 7.14, 24.89], [3.22, 5.25, 23.13], [1.05, 7.15, 22.28]], "largest_force_eV_per_A": 0.016}, "run_times": ["structure search with the learned potential PET-MAD and D3 (40 atoms): 87 s on 16 vCPUs (AMD EPYC).", "r²SCAN+rVV10 relaxation of a slab in our DFT code, 6 runs (16 to 40 atoms): 18 to 84 s each on 16 vCPUs (AMD EPYC, Intel Xeon).", "r²SCAN+rVV10 single point of a slab in our DFT code, 6 runs (16 to 40 atoms): 10 to 80 s each on 16 vCPUs (AMD EPYC, Intel Xeon).", "r²SCAN+rVV10 relaxation of a slab in our DFT code (24 atoms): 45 s on 16 vCPUs (AMD EPYC).", "r²SCAN+rVV10 single point of a slab in our DFT code (24 atoms): 38 s on 16 vCPUs (AMD EPYC)."]}